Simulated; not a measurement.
{"formula": "CdP2O6", "space_group": "Pbca", "property": "spin–orbit splittings at the band edges", "method": {"name": "r²SCAN with spin–orbit coupling", "program": "dft", "known_error": "In our tests on 11 semiconductors with no atom heavier than tellurium, r²SCAN's split-off energies were typically 5% under the measured ones (in Carrier and Wei, arXiv:cond-mat/0403409), while its gaps are usually too narrow, and its spin splittings have had only one test against measurement (Sakano et al., arXiv:1205.3005)."}, "notes": ["The bands, and so the gap, were made self-consistent with spin–orbit coupling, with no atom moved.", "The crystal has an inversion, which with time reversal keeps every level twofold, so no band's spins are split.", "The remaining notes are on the crystal's structure and ground state.", "The gap in r²SCAN is typically 20 to 30% too narrow, by our tests."], "structure": {"cell": {"a": 7.043, "b": 9.642, "c": 13.689}, "sites": [["Cd", "8c", 0.0515, 0.008, 0.2063], ["P", "8c", 0.0838, 0.6988, 0.097], ["P", "8c", 0.1855, 0.7107, 0.8938], ["O", "8c", 0.0157, 0.7039, 0.3722], ["O", "8c", 0.1375, 0.6529, 0.6032], ["O", "8c", 0.1405, 0.598, 0.1757], ["O", "8c", 0.1422, 0.1845, 0.4121], ["O", "8c", 0.1584, 0.6341, 0.9968], ["O", "8c", 0.2439, 0.6002, 0.8223]], "relaxed_in": "r²SCAN", "starting_structure": "a calculated one from the Materials Project"}, "values": {"r²SCAN_gap_without_the_coupling_eV": 4.85, "r²SCAN_gap_with_the_coupling_eV": 4.85, "valence_top_at": "Γ", "conduction_bottom_at": "Γ", "valence_spin_splitting_meV": 0, "valence_spin_splitting_coefficient_α_eV_Å": 0, "conduction_spin_splitting_meV": 0, "conduction_spin_splitting_coefficient_α_eV_Å": 0}, "ground_state": {"method": "r²SCAN", "program": "dft", "energy_above_hull_meV_per_atom": 0, "magnetic_order": "none"}, "notes_on_the_results": {"notes": ["Without the coupling, neither edge is a threefold level that lies clear of the other bands, so no split-off energy is given."]}, "run_times": {"this_property": ["r²SCAN+SOC single point with band energies (72 atoms, 12 k-points, with a search for the band edges over many further k-points): 55 s on 16 vCPUs (AMD EPYC)."]}}